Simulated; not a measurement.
{"formula": "Li2NiGaO4", "space_group": "P2/m", "property": "relaxed structure and formation energy", "method": {"name": "r²SCAN+U (U = 2.4 eV on Ni)", "program": "dft", "known_error": "On oxides and halides with a U in our tests, it missed measured formation enthalpies by 0.03 eV per atom and volumes by 1% on average. Its competing phases and elements may have used any of our builds. Put on one zero, their energies agreed within 0.13 meV per atom in nine of ten, but about one magnetic run in fifty ended in another state."}, "notes": ["A learned potential took the relaxation's first steps, and DFT finished it. No distortion of lower symmetry was looked for, except any that an order of spins or orbitals brings, so the crystal may be unstable against one.", "The hull is built from a list of measured and predicted phases of these elements, in the same method. Most of those were relaxed by a learned potential and then loosely by DFT, which in a few left the potential's cell as it was.", "The energies of the metals with a U, and of O₂, F₂ and Cl₂, each have a shift that is fitted to measured formation enthalpies.", "A label such as Li1 counts that element's sites, in the structure's order.", "The formation energy is relative to bcc Li, Ni's fitted energy, α-Ga and O₂'s fitted energy.", "Our list of phases has no other structure of this formula, so none was compared.", "In our tests on oxides, the gap in r²SCAN with a U missed measured ones by 0.5 eV on average, and was about as often too wide as too narrow.", "r²SCAN+U can choose the wrong magnetic order, or give one to a crystal that really has none."], "caution": "Some of these results are doubtful; see the notes after them.", "values": {"formation_energy_eV_per_atom": -1.867, "energy_above_hull_meV_per_atom": 35, "band_gap_eV": 0.24, "gap_is_direct": false, "least_direct_gap_eV": 0.59, "density_g_per_cm3": 4.98, "volume_Å3_per_atom": 8.6, "magnetic_order": "ferromagnetic", "kind_of_order_is_decided_in_this_method": true, "net_moment_μB_per_formula_unit": 1.0, "dimensions_of_bonding": 3, "is_polar": false, "nearest_neighbours_Å": {"Ni–O": 1.91, "Ga–O": 1.96, "Li–O": 2.08}, "neighbours": {"Li1": "6 O (4 at 2.09 and 2 at 2.18 Å) [LiO₆ octahedron, angles 85 to 95°]", "Li2": "6 O (2 at 2.08 and 4 at 2.14 Å) [LiO₆ octahedron, angles 83 to 97°]", "Ni": "6 O (4 at 1.91 and 2 at 2.13 Å) [NiO₆ octahedron, uneven bonds, angles 84 to 96°]", "Ga": "6 O (4 at 1.96 and 2 at 2.04 Å) [GaO₆ octahedron]", "O1": "2 Ni at 1.91 Å, 1 Ga at 2.04 Å and 3 Li (2 at 2.14 and 1 at 2.18 Å)", "O2": "2 Ga at 1.96 Å, 3 Li (1 at 2.08 and 2 at 2.09 Å) and 1 Ni at 2.13 Å"}, "shortest_distances_of_other_pairs_Å": {"Li–Li": 2.84, "Ni–Ni": 2.84, "Ga–Ga": 2.84, "Li–Ni": 2.89, "Li–Ga": 2.89, "Ni–Ga": 2.91}, "lowest_mixture_of_other_formulas": [{"formula": "LiGaO2", "space_group": "Pna2_1", "share_of_atoms": 0.5, "formation_energy_eV_per_atom": -2.291, "structure_is_from": "the Materials Project"}, {"formula": "Li2NiO3", "space_group": "C2/m", "share_of_atoms": 0.375, "formation_energy_eV_per_atom": -1.604, "structure_is_from": "the Materials Project"}, {"formula": "NiO", "space_group": "Fm-3m", "share_of_atoms": 0.125, "formation_energy_eV_per_atom": -1.234, "structure_is_from": "the Materials Project"}], "energy_above_that_mixture_meV_per_atom": 35}, "structure": {"cell": {"a": 5.09, "b": 2.835, "c": 5.112, "beta": 111.09}, "sites": [["Li", "1a", 0, 0, 0], ["Li", "1e", 0.5, 0.5, 0], ["Ni", "1f", 0, 0.5, 0.5], ["Ga", "1g", 0.5, 0, 0.5], ["O", "2m", 0.2304, 0, 0.7137], ["O", "2n", 0.2687, 0.5, 0.2638]], "relaxed_in": "r²SCAN+U (U = 2.4 eV on Ni)", "before_relaxation": {"source": "a calculated one from the Alexandria database", "space_group": "P2/m", "cell": {"a": 5.149, "b": 2.876, "c": 5.181, "beta": 110.97}, "sites": [["Li", "1a", 0, 0, 0], ["Li", "1e", 0.5, 0.5, 0], ["Ni", "1f", 0, 0.5, 0.5], ["Ga", "1g", 0.5, 0, 0.5], ["O", "2m", 0.2296, 0, 0.7144], ["O", "2n", 0.2687, 0.5, 0.2641]]}}, "notes_on_the_results": {"notes": ["Through its 6 O, Li1 shares edges with 6 Li, 4 Ni and 2 Ga, and corners with 6 Ga. Through its 6 O, Li2 shares edges with 6 Li, 2 Ni and 4 Ga, and corners with 6 Ni. Through its 6 O, Ni shares edges with 6 Li, 2 Ni and 4 Ga, and corners with 6 Li. Through its 6 O, Ga shares edges with 6 Li, 4 Ni and 2 Ga, and corners with 6 Li.", "Occupations of the d shells' natural orbitals, out of 1 for each spin, with U = 2.4 eV on Ni: Ni, majority 1.00 × 3, 0.99, 0.60 and minority 1.00 × 3, 0.34, 0.25.", "The electrons with a U may settle in several states, and this is the lowest that a search found in this cell.", "The band gap is indirect, from Γ to a point near k = (0.49, 0.32, 0.01). Both edges of the gap belong to the majority spin. The least direct gap within one spin lies at a point near k = (0.33, 0.5, 0.27). Here k is in the reciprocal axes of the conventional cell."]}, "run_times": {"relaxation_and_ground_state": ["The learned potential PET-OMat, first guess at the structure, which DFT may not use (8 atoms): 18 s on 4 vCPUs (Intel Xeon).", "r²SCAN+U single point, 21 runs: from 7 s (8 atoms, 120 k-points, spin-polarised) to 24 s (16 atoms, 108 k-points, spin-polarised, light settings) on 4 vCPUs (Intel Xeon), summing to 5.6 min.", "r²SCAN+U single point, 6 runs (spin-polarised): from 10 s (8 atoms, 640 k-points) to 46 s (32 atoms, 140 k-points) on 16 vCPUs (Intel Xeon), summing to 2.0 min.", "r²SCAN+U search for the lowest filling of the orbitals, 3 runs (8 atoms, 45 k-points, spin-polarised, light settings): 10 to 14 s each on 4 vCPUs (Intel Xeon), summing to 37 s.", "r²SCAN+U relaxation, 3 runs (spin-polarised): from 15 s (8 atoms, 250 k-points, 7 steps) to 50 s (32 atoms, 140 k-points, 5 steps) on 16 vCPUs (Intel Xeon), summing to 93 s.", "r²SCAN+U single point with band energies, 3 runs (8 atoms, 560 k-points, spin-polarised): from 10 s (bands at 42 k-points) to 18 s (bands at 514 k-points) on 16 vCPUs (Intel Xeon), summing to 41 s.", "Together these used 94 vCPU-minutes."]}}